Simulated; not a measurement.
{"subject": "A step of wet etching: the Si–Si bond of Si(OH)₃–SiH(SiH₃)₂, attacked in water by HO₂⁻, as an oxidant, with 3 further water molecules", "context": "The cluster is a free molecule that stands for one site of silicon, with no lattice to hold it. The etchant is met in the SC-1 clean. Clusters and etchants are crossed systematically, so this needn't be a workable etch, and one step's rate isn't a film's etch rate.", "cluster_smiles": "O[Si:1](O)(O)[SiH:2]([SiH3])[SiH3]", "etchant_smiles": "[O-:3][OH:4]", "numbered_atoms": "1 is the centre, 2 leaves it, and 3 or an atom like it attacks, and parts from 4. Protons on N, O, S and halogens are free to move, so the names are of the starting forms.", "total_charge": -1, "method": {"search": "A learned potential (OrbMol-v2), with a correction for the solvent that we fitted to DFT, searched at random for the complexes, intermediates and saddles, with protons passing directly or by way of the other molecules. It kept only paths on which the named etchant breaks the named bond, though a water may bind the centre too, and which leave the cluster's other bonds whole. So an attack by another of the molecules, on another bond or on a capping group may be faster. Most of that search ran on a quicker network that we taught to copy the potential, which then refined the lowest. All structures are closed shells, so no path by way of radicals, or of the solid's own electrons and holes, was searched.", "structures_and_vibrations": "B3LYP-D4 in PySCF, in a C-PCM continuum of water with SMD's radii (but at least 2 Å for metals), then converged the lowest candidates, followed each saddle downhill to both its ends by relaxations in short steps, and gave the vibrations, by differences of its forces. Its basis is def2-SVP on H to F, and def2-TZVP on heavier atoms without the main groups' f functions, with diffuse functions on N, chalcogens and halogens. Every structure, vibration and energy here is from DFT or beyond. ", "energies": "Final energies are single points by PySCF, in the def2-TZVPD basis with density fitting, in SMD's continuum of water at 25 °C, with SMD18's radii for Br and I and at least 2 Å for each metal. Elements past Kr have def2's scalar-relativistic core potentials, and there is no other relativity, no spin–orbit coupling and no counterpoise correction. The second continuum is C-PCM, with 1.2 times the van der Waals radii (1.32 Å for H, and at least 2.4 Å for metals) and no surface tensions. The values in a vacuum are on the same structures. There most ions with two or more negative charges don't bind their last electrons, which only the basis holds in. CCSD(T) is a composite estimate of its basis limit in a vacuum, with ωB97M-V's solvation energy added: Hartree–Fock in quadruple zeta, MP2's correlation extrapolated from triple and quadruple zeta (both by PySCF), and Psi4's DLPNO-CCSD(T) less its local MP2 in triple zeta, with its normal cut-offs, but for a tight one on pairs and looser ones on triples. The bases are jun-cc-pV(n+d)Z for H, B to F and Al to Cl, cc-pwCVnZ for the d block, and aug-cc-pwCVnZ less its highest diffuse shell for the heavier p block, with core potentials from Cu on. The d block's outer cores and the heavier p block's d shells are correlated, and other cores are frozen. On 14 small reactions of ours, the local approximation was 0.014 eV (0.6% of their mean size) from canonical CCSD(T) on average, and at most 0.04 eV (3%), and bound every complex a little too weakly.", "charges_and_bond_orders": "Charges, Wiberg's bond orders (both in intrinsic atomic orbitals) and frontier levels are ωB97M-V's in SMD. Atoms are numbered by their lines in that point's own structure, and angles are in degrees.", "free_energies": "A free energy adds to each method's energy the zero-point and thermal terms of a rigid rotor and harmonic oscillator, with Grimme's free-rotor entropy for soft modes, at 1 mol/L. Each state is the lowest arrangement that was found for it, with no symmetry number or entropy of conformers, so values are for one bond. Changes of conformer and of hydrogen bonds, the moves of protons away from an intermediate's centre or within the reactants' and products' complexes, and a metal's uptake of water are all taken to be fast.", "barriers_and_rates": "The barrier is the largest rise in free energy along the path, from the separate reactants, their complex, or any intermediate that is reached before that rise's top. B3LYP-D4, with estimated thermal terms, judges which minima off the path are so reached. But where such a minimum seemed deep enough to raise the barrier, and its way in lay within about 30 kJ/mol of that top, ωB97M-V at 25 °C settles it for all methods. Every method's barrier is along the path that is lowest by ωB97M-V, which needn't be its own lowest. Rates are Eyring's, with no tunnelling or recrossing. The continuum is that of pure water at 25 °C at every temperature, which is a rough stand-in for a hot or concentrated bath, and its own entropy is counted in the energy. Bringing molecules together costs a gas's entropy here, so a barrier from the separate reactants probably grows too fast with temperature, by roughly 15 kJ/mol in 100 K, and these rates give no reliable activation energy."}, "known_errors": "These calculations missed their check against measurements, in every method. On 31 measured rates of molecules in water, ωB97M-V's barriers are 13 kJ/mol (17%) off on average, which is over a hundredfold in rate. It orders 49 of 53 clearly different pairs of molecules' rates rightly, but its differences are about as far off as the measured ones are large. Against 19 etch rates of Si, Ge and their compounds, each taken as one site's barrier, it's 27 kJ/mol (30%) off, and orders only 16 of 21 clear pairs rightly, so it doesn't predict selectivities. Its 22 activation energies are 30 kJ/mol (51%) too low on average. No molecule tested an oxidation, fluoride's attack on Si, or any bond of Si or Ge but Si–O, and nothing tested HfO₂, ZrO₂, a low-k film or any III–V compound but AlN. For Si–Si and Si–H bonds, ωB97M-V's barriers are 4 kJ/mol (5%) off on average against five etch rates of silicon, in baths with no oxidant. In our oxidations by peroxides, ωB97M-V is on average 14 kJ/mol (about 12% of the barrier) above CCSD(T) at 100 highest saddles whose O–O is over 1.7 Å, by up to 49, but on average level with it at 292 shorter ones. So a barrier with a long O–O is probably too high, and its choice between two mechanisms with unlike O–O lengths is unreliable. The products' complex is the lowest oxidised form that was found, which may lie further steps beyond the last saddle. In our own tests, three new searches in place of the one, with an earlier and less thorough way of following them up, moved 102 barriers by 4 kJ/mol (6%) on average, 13 of them by over 10, and by at most 26. Converging and vibrating the structures again in a triple-zeta basis on every atom moved 21 smaller cases' barriers by 1.2 kJ/mol (1.4%) on average, and by at most 4. The forces leave out the grid's response. Adding it, on a finer grid, moved 34 structures' free energies by 0.3 kJ/mol on average (0.4% of a typical barrier), and by at most 3.", "separate_reactants": {"about": "The zero of every level is the cluster alone at 1 mol/L, and the etchant together with its waters at 1 mol/L, each in the continuum. The etchant's waters are arranged as in a further search, for forms with fewer hydrogen bonds, whose softer vibrations lower the free energy. ", "cluster": {"centre": "Si2", "centre's_charge": 1.58, "centre's_neighbours": [{"atoms": "Si2–Si5", "group": "SiH(Si)(Si), which leaves", "length_ang": 2.336, "bond_order": 0.88, "charge": -0.1}, {"atoms": "Si2–O1", "group": "OH", "length_ang": 1.648, "bond_order": 0.77, "charge": -0.91, "hydrogen_bonds_accepted": 0, "angle_from_the_leaving_atom": 106}, {"atoms": "Si2–O3", "group": "OH", "length_ang": 1.649, "bond_order": 0.74, "charge": -0.91, "hydrogen_bonds_accepted": 0, "angle_from_the_leaving_atom": 112}, {"atoms": "Si2–O4", "group": "OH", "length_ang": 1.648, "bond_order": 0.74, "charge": -0.91, "hydrogen_bonds_accepted": 0, "angle_from_the_leaving_atom": 114}], "highest_filled_eV": -9.696, "lowest_empty_eV": 0.729, "imaginary_modes_counted_as_real_per_cm": ["27i"]}, "etchant_with_its_waters": {"molecules": "HO₂⁻ + 3 H₂O", "highest_filled_eV": -8.871, "imaginary_modes_counted_as_real_per_cm": ["54i"]}}, "mechanism": "oxidation in several steps", "lowest_path_found": [{"point": "the reactants' complex", "molecules": "Si₄H₉O₃⁻ + H₂O₂ + 3 H₂O", "free_energy_at_25_C_kJ_per_mol": {"ωB97M-V": -5.7, "PBE0-D3(BJ)": -9.7, "r²SCAN-D4": -12.6, "LC-ωPBE-D3(BJ)": -2.3, "ωB97M-V in C-PCM": -10.5}, "energy_without_thermal_terms_by_ωB97M-V_kJ_per_mol": -84.5, "centre": "Si2", "centre's_charge": 1.55, "centre's_neighbours": [{"atoms": "Si2–Si5", "group": "SiH(Si)(Si), which leaves", "length_ang": 2.348, "bond_order": 0.85, "charge": -0.12}, {"atoms": "Si2–O1", "group": "OH", "length_ang": 1.666, "bond_order": 0.72, "charge": -0.92, "hydrogen_bonds_accepted": 0, "angle_from_the_leaving_atom": 102}, {"atoms": "Si2–O3", "group": "O", "length_ang": 1.603, "bond_order": 0.91, "charge": -1.03, "hydrogen_bonds_accepted": 3, "angle_from_the_leaving_atom": 113}, {"atoms": "Si2–O4", "group": "OH", "length_ang": 1.665, "bond_order": 0.72, "charge": -0.94, "hydrogen_bonds_accepted": 0, "angle_from_the_leaving_atom": 110}]}, {"point": "saddle 1", "what": "Between the two ends of its descents, Si2–O8 forms.", "unstable_mode_per_cm": "102i", "that_mode_mostly_changes": ["Si2–O8"], "free_energy_at_25_C_kJ_per_mol": {"ωB97M-V": 29.1, "PBE0-D3(BJ)": 33.8, "r²SCAN-D4": 23.7, "LC-ωPBE-D3(BJ)": 39.0, "ωB97M-V in C-PCM": 23.8}, "energy_without_thermal_terms_by_ωB97M-V_kJ_per_mol": -55.5, "centre": "Si2", "centre's_charge": 1.56, "centre's_neighbours": [{"atoms": "Si2–Si5", "group": "SiH(Si)(Si), which leaves", "length_ang": 2.34, "bond_order": 0.85, "charge": -0.1}, {"atoms": "Si2–O1", "group": "OH", "length_ang": 1.653, "bond_order": 0.75, "charge": -0.92, "hydrogen_bonds_accepted": 0, "angle_from_the_leaving_atom": 115}, {"atoms": "Si2–O3", "group": "OH", "length_ang": 1.693, "bond_order": 0.65, "charge": -0.94, "hydrogen_bonds_accepted": 0, "angle_from_the_leaving_atom": 103}, {"atoms": "Si2–O4", "group": "OH", "length_ang": 1.659, "bond_order": 0.74, "charge": -0.92, "hydrogen_bonds_accepted": 0, "angle_from_the_leaving_atom": 117}, {"atoms": "Si2–O8", "group": "O(O)", "length_ang": 2.402, "bond_order": 0.19, "charge": -0.53, "hydrogen_bonds_accepted": 2, "angle_from_the_leaving_atom": 80}]}, {"point": "intermediate 1", "what": "an adduct", "molecules": "Si₄H₁₁O₅⁻ + 3 H₂O", "free_energy_at_25_C_kJ_per_mol": {"ωB97M-V": 9.3, "PBE0-D3(BJ)": 14.8, "r²SCAN-D4": 5.4, "LC-ωPBE-D3(BJ)": 22.0, "ωB97M-V in C-PCM": 1.1}, "energy_without_thermal_terms_by_ωB97M-V_kJ_per_mol": -78.9, "centre": "Si2", "centre's_charge": 1.55, "centre's_neighbours": [{"atoms": "Si2–Si5", "group": "SiH(Si)(Si), which leaves", "length_ang": 2.381, "bond_order": 0.79, "charge": -0.09}, {"atoms": "Si2–O1", "group": "OH", "length_ang": 1.688, "bond_order": 0.7, "charge": -0.93, "hydrogen_bonds_accepted": 0, "angle_from_the_leaving_atom": 129}, {"atoms": "Si2–O3", "group": "OH", "length_ang": 1.707, "bond_order": 0.64, "charge": -0.89, "hydrogen_bonds_accepted": 1, "angle_from_the_leaving_atom": 117}, {"atoms": "Si2–O4", "group": "OH", "length_ang": 1.744, "bond_order": 0.59, "charge": -0.95, "hydrogen_bonds_accepted": 0, "angle_from_the_leaving_atom": 87}, {"atoms": "Si2–O8", "group": "O(O)", "length_ang": 1.841, "bond_order": 0.49, "charge": -0.55, "hydrogen_bonds_accepted": 1, "angle_from_the_leaving_atom": 83}], "imaginary_modes_counted_as_real_per_cm": ["13i"]}, {"point": "saddle 2", "what": "Between the two ends of its descents, Si5–O8 forms, Si2–Si5 breaks, O8–O9 breaks and H14 moves from O3 to O9.", "unstable_mode_per_cm": "414i", "that_mode_mostly_changes": ["O8–O9", "Si5–O8"], "free_energy_at_25_C_kJ_per_mol": {"ωB97M-V": 29.6, "PBE0-D3(BJ)": 23.5, "r²SCAN-D4": -6.1, "LC-ωPBE-D3(BJ)": 58.4, "ωB97M-V in C-PCM": 18.4}, "energy_without_thermal_terms_by_ωB97M-V_kJ_per_mol": -53.7, "centre": "Si2", "centre's_charge": 1.67, "centre's_neighbours": [{"atoms": "Si2–Si5", "group": "SiH(Si)(Si), which leaves", "length_ang": 2.526, "bond_order": 0.56, "charge": -0.1}, {"atoms": "Si2–O1", "group": "OH", "length_ang": 1.696, "bond_order": 0.65, "charge": -0.89, "hydrogen_bonds_accepted": 1, "angle_from_the_leaving_atom": 94}, {"atoms": "Si2–O3", "group": "OH", "length_ang": 1.711, "bond_order": 0.63, "charge": -0.91, "hydrogen_bonds_accepted": 1, "angle_from_the_leaving_atom": 165}, {"atoms": "Si2–O4", "group": "OH", "length_ang": 1.68, "bond_order": 0.69, "charge": -0.93, "hydrogen_bonds_accepted": 0, "angle_from_the_leaving_atom": 91}, {"atoms": "Si2–O8", "group": "O(O)", "length_ang": 1.707, "bond_order": 0.67, "charge": -0.59, "hydrogen_bonds_accepted": 0, "angle_from_the_leaving_atom": 69}], "other_changing_bonds": [{"atoms": "Si5–O8", "length_ang": 2.497, "bond_order": 0.16}, {"atoms": "O8–O9", "length_ang": 1.626, "bond_order": 0.8}]}, {"point": "the products' complex", "molecules": "Si₄H₉O₄⁻ + 4 H₂O", "free_energy_at_25_C_kJ_per_mol": {"ωB97M-V": -525.6, "PBE0-D3(BJ)": -506.4, "r²SCAN-D4": -521.3, "LC-ωPBE-D3(BJ)": -512.6, "ωB97M-V in C-PCM": -530.6}, "energy_without_thermal_terms_by_ωB97M-V_kJ_per_mol": -611.1, "centre": "Si2", "centre's_charge": 1.86, "centre's_neighbours": [{"atoms": "Si2–Si5", "group": "SiH(O)(Si)(Si), which leaves", "length_ang": 3.106, "bond_order": 0, "charge": 0.7}, {"atoms": "Si2–O1", "group": "O", "length_ang": 1.59, "bond_order": 0.94, "charge": -1.08, "hydrogen_bonds_accepted": 2}, {"atoms": "Si2–O3", "group": "OH", "length_ang": 1.649, "bond_order": 0.73, "charge": -0.95, "hydrogen_bonds_accepted": 0}, {"atoms": "Si2–O4", "group": "OH", "length_ang": 1.65, "bond_order": 0.73, "charge": -0.95, "hydrogen_bonds_accepted": 0}, {"atoms": "Si2–O8", "group": "O(Si)", "length_ang": 1.667, "bond_order": 0.65, "charge": -1.02, "hydrogen_bonds_accepted": 0}]}], "barrier": {"at_25_C_kJ_per_mol": {"ωB97M-V": 35.3, "PBE0-D3(BJ)": 43.5, "r²SCAN-D4": 36.2, "LC-ωPBE-D3(BJ)": 60.7, "ωB97M-V in C-PCM": 34.3}, "range_over_the_methods_kJ_per_mol": 26.4, "that_range_as_percent_of_ωB97M-V's_barrier": 75, "by_ωB97M-V_it_runs": "from the reactants' complex to saddle 2", "its_parts_by_ωB97M-V_kJ_per_mol": {"energy_in_a_vacuum": -0.5, "the_continuum": 31.3, "zero_point_energy": -1.4, "thermal_enthalpy": -3.0, "minus_T_times_entropy": 8.9}, "the_same_rise_by_the_structures'_B3LYP-D4_kJ_per_mol": 42.0}, "rates": [{"celsius": 25, "barrier_by_ωB97M-V_kJ_per_mol": 35.3, "log10_of_the_rate_per_second_with_1_mol_per_L_of_etchant": {"ωB97M-V": 6.6, "PBE0-D3(BJ)": 5.2, "r²SCAN-D4": 6.4, "LC-ωPBE-D3(BJ)": 2.2, "ωB97M-V in C-PCM": 6.8}, "log10_of_the_dilute_rate_constant_from_the_separate_reactants_by_ωB97M-V_L_per_mol_s": 7.6}, {"celsius": 80, "barrier_by_ωB97M-V_kJ_per_mol": 42.5, "log10_of_the_rate_per_second_with_1_mol_per_L_of_etchant": {"ωB97M-V": 6.6, "PBE0-D3(BJ)": 6.0, "r²SCAN-D4": 7.3, "LC-ωPBE-D3(BJ)": 2.3, "ωB97M-V in C-PCM": 7.5}}], "net_reaction": {"about": "That bond's reaction with the neutral reagent, between separate molecules in the continuum with no explicit water, each at 1 mol/L but for water, which is pure. The path's own products may differ from these, as by taking up water. Against eight measured equilibria, ωB97M-V's net reactions are 28 kJ/mol (109%) too favourable for the four in which HF replaces a borate's OH, and 6 (47%) off on average for the rest.", "smiles": "OO + O[Si](O)(O)[SiH]([SiH3])[SiH3] >> O + O[Si](O)(O)O[SiH]([SiH3])[SiH3]", "free_energy_at_25_C_kJ_per_mol": {"ωB97M-V": -519.7, "PBE0-D3(BJ)": -494.8, "r²SCAN-D4": -509.5, "LC-ωPBE-D3(BJ)": -509.3, "CCSD(T)": -529.1, "ωB97M-V in C-PCM": -521.4}, "energy_without_thermal_terms_by_ωB97M-V_kJ_per_mol": -538.6}, "other_saddles_or_held_points": {"about": "These are the structures' own B3LYP-D4 energies, with no thermal terms, above the reactants' complex. None is on the paths above.", "list": [{"between": ["the products' complex", "an intermediate with the bond broken and a new group on the centre"], "is_a_saddle": true, "energy_kJ_per_mol": 45.4, "changing_bonds_ang": ["Si–O 2.79", "O–O 1.63"]}, {"between": ["an intermediate with the bond broken and a new group on the centre", "an adduct"], "is_a_saddle": true, "energy_kJ_per_mol": 49.1, "changing_bonds_ang": ["Si–Si 2.73"]}, {"between": ["the reactants' complex", "an adduct"], "is_a_saddle": true, "energy_kJ_per_mol": 68.6, "changing_bonds_ang": ["Si–O 2.07", "O–H 1.39", "O–H 1.09"]}]}, "starts_in_the_search": 8619, "series": ["Si(OH)₃ bound to a larger piece of Si or SiGe, in which what changes is the group that leaves", "Si(OH)₃–SiH(SiH₃)₂ with each etchant"], "structures_ang": {"the separate cluster": ["O -1.381 2.218 0.882", "Si -0.405 0.954 1.290", "O -1.230 -0.240 2.071", "O 0.688 1.365 2.454", "Si 0.553 0.209 -0.707", "Si 1.963 -1.601 -0.222", "Si -1.166 -0.459 -2.157", "H -1.867 2.693 1.576", "H -1.973 -0.663 1.614", "H 1.328 2.066 2.258", "H 1.340 1.311 -1.327", "H 3.032 -1.197 0.729", "H 2.603 -2.125 -1.457", "H 1.169 -2.695 0.398", "H -2.000 -1.490 -1.484", "H -2.035 0.695 -2.509", "H -0.618 -1.040 -3.411"], "the reactants' complex": ["O -1.881 1.264 1.578", "Si -0.833 0.965 0.317", "O 0.713 1.200 0.670", "O -1.300 1.968 -0.927", "Si -1.318 -1.271 -0.207", "Si -0.480 -2.669 1.478", "Si -3.630 -1.605 -0.395", "O 1.836 3.080 -0.734", "O 1.104 2.892 -1.966", "O 2.546 -0.386 -0.423", "O 2.289 0.689 -2.892", "O 1.543 0.398 3.088", "H -1.879 2.156 1.960", "H 1.419 2.377 -0.126", "H -0.540 2.337 -1.436", "H -0.672 -1.659 -1.495", "H -1.073 -2.297 2.791", "H 0.999 -2.537 1.589", "H -0.791 -4.103 1.227", "H -4.286 -1.329 0.911", "H -3.967 -3.001 -0.788", "H -4.224 -0.691 -1.408", "H 1.565 2.104 -2.380", "H 1.834 0.161 0.021", "H 2.281 -1.309 -0.297", "H 2.435 0.216 -2.029", "H 3.175 0.844 -3.251", "H 1.232 0.697 2.189", "H 1.902 -0.489 2.937"], "saddle 1": ["O 1.990 -0.394 -0.301", "Si 0.921 -0.927 0.841", "O 1.956 -0.944 2.180", "O 0.514 -2.533 0.930", "Si -0.733 0.610 1.454", "Si -0.945 0.679 3.789", "Si -0.028 2.738 0.770", "O -0.513 -1.100 -1.079", "O -1.586 -2.037 -0.777", "O 0.880 -2.317 -2.963", "O 1.538 0.411 -2.946", "O -1.231 0.845 -2.663", "H 1.705 -0.117 -1.202", "H 2.529 -0.169 2.270", "H -0.265 -2.741 0.378", "H -2.082 0.334 0.879", "H -2.043 1.583 4.232", "H -1.225 -0.672 4.350", "H 0.317 1.170 4.407", "H 0.083 2.833 -0.710", "H -0.948 3.816 1.227", "H 1.316 3.015 1.347", "H -2.226 -1.492 -0.284", "H 0.254 -2.607 -3.642", "H 0.312 -1.918 -2.232", "H 1.431 -0.534 -3.191", "H 0.611 0.741 -2.935", "H -1.478 1.618 -2.135", "H -1.054 0.109 -1.995"], "intermediate 1": ["O -2.090 0.619 -1.992", "Si -0.887 -0.140 -1.083", "O 0.688 0.167 -1.667", "O -1.093 -1.659 -1.915", "Si -1.082 -1.358 0.953", "Si -2.813 -2.934 0.838", "Si 0.911 -2.548 1.276", "O -0.767 1.306 0.048", "O -0.888 2.634 -0.572", "O 1.572 2.724 -1.719", "O 1.161 1.702 1.904", "O 3.182 2.909 0.540", "H -2.127 1.570 -1.792", "H 0.990 -0.493 -2.307", "H -1.239 -1.578 -2.871", "H -1.293 -0.565 2.201", "H -2.444 -4.071 -0.048", "H -4.068 -2.339 0.299", "H -3.138 -3.504 2.177", "H 1.237 -3.363 0.074", "H 2.052 -1.616 1.506", "H 0.864 -3.476 2.442", "H 0.013 2.781 -0.974", "H 1.412 1.751 -1.779", "H 2.207 2.831 -0.972", "H 0.459 1.507 1.227", "H 1.441 0.835 2.235", "H 2.478 2.489 1.099", "H 3.262 3.815 0.873"], "saddle 2": ["O -0.556 0.050 1.882", "Si -1.273 0.107 0.346", "O -1.829 -1.509 0.426", "O -2.764 0.882 0.355", "Si -0.105 2.254 -0.292", "Si -0.793 3.237 -2.299", "Si 2.218 1.990 -0.379", "O -0.386 -0.093 -1.098", "O -0.383 -1.566 -1.786", "O 1.335 -1.986 2.012", "O -1.072 -3.389 2.238", "O 2.021 -2.240 -0.624", "H -0.236 0.893 2.234", "H -1.544 -1.964 -0.393", "H -3.513 0.288 0.527", "H -0.350 3.293 0.771", "H -0.213 4.591 -2.542", "H -0.402 2.386 -3.458", "H -2.275 3.392 -2.352", "H 2.993 3.266 -0.384", "H 2.618 1.240 -1.603", "H 2.709 1.200 0.788", "H 0.790 -1.167 2.010", "H 0.648 -2.677 2.140", "H 2.670 -1.546 -0.814", "H -1.401 -2.703 1.600", "H -1.219 -4.236 1.792", "H 0.499 -1.858 -1.439", "H 1.814 -2.137 0.342"], "the products' complex": ["O -1.011 -1.046 -0.265", "Si -1.644 0.228 0.443", "O -2.994 0.834 -0.286", "O -2.156 -0.018 1.993", "Si 1.058 1.728 0.138", "Si 1.785 0.487 -1.723", "Si 2.421 1.261 1.998", "O -0.530 1.467 0.497", "O -0.309 -1.472 3.419", "O -1.497 -1.533 -2.763", "O -2.706 0.883 -3.023", "O 0.719 -2.432 1.088", "H -0.646 -1.606 -3.221", "H -2.937 0.925 -1.268", "H -1.521 -0.506 2.572", "H 1.209 3.174 -0.191", "H 2.018 -0.944 -1.398", "H 3.080 1.058 -2.192", "H 0.817 0.571 -2.849", "H 1.903 1.923 3.227", "H 2.492 -0.201 2.257", "H 3.805 1.753 1.751", "H 1.594 -2.060 0.898", "H 0.345 -0.917 3.871", "H -1.266 -1.365 -1.787", "H -2.045 1.540 -3.287", "H -2.228 0.011 -3.052", "H 0.073 -1.891 0.520", "H 0.169 -1.850 2.634"]}, "run_times": ["search by a learned potential (OrbMol-v2) plus a model of solvation (29 atoms): 817 s on 32 vCPUs (AMD EPYC).", "convergence of saddles, with the descents to their ends, by B3LYP-D4 in C-PCM water, in PySCF, 5 runs (29 atoms): 669 to 1,197 s each on 16 vCPUs (AMD EPYC, Intel Xeon).", "relaxation of the lowest candidates by B3LYP-D4 in C-PCM water, in PySCF, 3 runs (29 atoms): 541 to 1,891 s each on 16 vCPUs (AMD EPYC, Intel Xeon).", "vibrations by B3LYP-D4 in C-PCM water, in PySCF, 5 runs (29 atoms): 752 to 1,327 s each on 32 vCPUs (AMD EPYC, Intel Xeon).", "def2-TZVPD single points in PySCF, in four functionals in SMD water, and in ωB97M-V also in C-PCM and a vacuum, 7 runs (29 atoms): 545 to 951 s each on 8 vCPUs (AMD EPYC, Intel Xeon).", "search by a learned potential (OrbMol-v2) plus a model of solvation, 3 runs (12 to 18 atoms): 166 to 329 s each on 16 vCPUs (AMD EPYC).", "relaxation of the lowest candidates by B3LYP-D4 in C-PCM water, in PySCF, 2 runs (17 to 18 atoms): 206 to 372 s each on 8 vCPUs (AMD EPYC).", "vibrations by B3LYP-D4 in C-PCM water, in PySCF, 2 runs (17 to 18 atoms): 234 to 281 s each on 16 vCPUs (AMD EPYC, Intel Xeon).", "relaxation of the lowest candidates by B3LYP-D4 in C-PCM water, in PySCF, 3 runs (3 to 12 atoms): 17 to 139 s each on 4 vCPUs (AMD EPYC).", "vibrations by B3LYP-D4 in C-PCM water, in PySCF, 3 runs (3 to 12 atoms): 7 to 170 s each on 4 vCPUs (AMD EPYC).", "search by a learned potential (OrbMol-v2) plus a model of solvation, 2 runs (3 to 4 atoms): 10 to 60 s each on 4 vCPUs (AMD EPYC).", "def2-TZVPD single points in PySCF, in four functionals in SMD water, and in ωB97M-V also in C-PCM and a vacuum, 5 runs (3 to 18 atoms): 18 to 373 s each on 4 vCPUs (AMD EPYC, Intel Xeon)."]}